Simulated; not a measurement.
{"formula": "Tl2HfSe3", "space_group": "P2_1/m", "property": "point defect", "of": {"defect": "Nb on Hf's site"}, "method": {"name": "HSE06 supercell at one k-point, with the atoms held where r²SCAN+rVV10 left them after a search in PBEsol, and corrected for its size", "program": "VASP 6.6.1, with our DFT code for the band gap and the permittivities, our DFT code for the step to the valence-band top, and pydefect 0.10.1 for the correction", "known_error": "Twenty donors' levels were 0.13 eV from measured ones on average, but the eight deeper than 0.1 eV were 0.3 off and the worst 1.2. Any check of this hybrid's levels against measurement, here or in the notes, used r²SCAN's step from the supercell's highest filled level to the valence-band top. None was repeated with the hybrid's own step, which is used here. That step is calculated in our DFT code, and is taken to be the same in VASP."}, "notes": ["Charges from +1 to −3 were calculated, in a supercell of 48 atoms whose images lie 11.3 Å apart. There, at one mean-value k-point, away from Γ, VASP relaxed 22 defect structures with PBEsol, and then, with r²SCAN+rVV10, the best at each charge that the defect held. A relaxation stops, often at its first step in the second functional, once it is predicted to gain under 4 meV more in the first or 8 meV in the second, and that gain is counted. One that runs out of steps may have up to 50 meV left. The size correction (after Kumagai and Oba) uses a static permittivity of 21 to 29 by axis.", "Where Nb has a partly filled d or f shell, its levels are less sure, since its structures and spins come from semilocal functionals, and a hybrid too can misplace such a shell.", "Each charge's spin was chosen at a k-point that splits degenerate levels, and in PBEsol unless another came close there, so a higher one may be the true one. Only the nearest neighbours are listed, so longer bonds may be left out.", "The remaining notes are on the crystal's structure and ground state.", "Without spin–orbit coupling, a narrow gap in r²SCAN+rVV10 of a compound of Sb, Te, Hg or Tl can be too wide as well as too narrow.", "With spin–orbit coupling a gap in r²SCAN+rVV10 is usually too narrow, so it needn't be nearer the real one than the gap without."], "caution": "Some of these results are doubtful; see the notes after them.", "structure": {"cell": {"a": 8.146, "b": 3.882, "c": 10.623, "beta": 97.39}, "sites": [["Tl", "2e", 0.0639, 0.25, 0.1587], ["Tl", "2e", 0.7504, 0.25, 0.5038], ["Hf", "2e", 0.4101, 0.25, 0.8345], ["Se", "2e", 0.1307, 0.25, 0.69], ["Se", "2e", 0.4526, 0.25, 0.2891], ["Se", "2e", 0.6913, 0.25, 0.0139]], "relaxed_in": "r²SCAN+rVV10", "starting_structure": "a measured one from the Crystallography Open Database"}, "values": {"host_band_gap_eV": 1.02, "stable_charges": [1, 0, -1], "transition_levels": [{"charges": "+1/0", "above_valence_band_eV": 0.11, "below_conduction_band_eV": 0.91}, {"charges": "0/-1", "above_valence_band_eV": 0.65, "below_conduction_band_eV": 0.38}]}, "ground_state": {"method": "r²SCAN+rVV10", "program": "our DFT code", "energy_above_hull_meV_per_atom": 0, "magnetic_order": "none"}, "notes_on_the_results": {"notes": ["VASP then ran HSE06 on five of the defect's structures and on the perfect cell, with the atoms held. Those are the states that were stable in r²SCAN or might become so, with any other spin that lay lowest in PBEsol but that neither of the two could hold, and the hybrid hasn't tested any other charge. The valence-band top is the perfect cell's highest level, moved by HSE06's own step from its k-point to the true top, and the gap of 1.0 eV is HSE06's by our DFT code. These values leave out spin–orbit coupling, which narrows the ground state's gap by 0.13 eV. The step from the perfect cell's highest filled level to the valence-band top is 0.38 eV, by two HSE06 runs in our DFT code on r²SCAN+rVV10's structures: the perfect supercell at its one k-point, and the crystal's own cell on a k-mesh. Having only one k-point shifts that level, usually downwards through the exact exchange, and counting the step from it cancels that error.", "As the Fermi level rises through the gap, the defect's charge goes from +1 to 0, then −1. (+1/0) lies 0.11 eV above the valence-band top and 0.91 eV below the conduction-band bottom. (0/−1) lies 0.65 eV above the valence-band top and 0.38 eV below the conduction-band bottom.", "Counting from the valence-band top, the study from r²SCAN+rVV10's energies, in the same gap, has (+1/0) at 0.19 eV; (0/−1) at 0.64 eV; (−1/−2) at 0.96 eV.", "At a charge of +1, it has 6 Se at 2.44 to 2.83 Å, where Hf had 6 Se at 2.58 to 2.78 Å. At a charge of 0, with one unpaired electron and 85% of the atoms' spin on one Nb, it has 6 Se at 2.47 to 2.83 Å, where Hf had 6 Se at 2.58 to 2.78 Å. At a charge of −1, with two unpaired electrons and 90% of the atoms' spin on one Nb, it has 6 Se at 2.62 to 2.78 Å, where Hf had 6 Se at 2.58 to 2.78 Å.", "The level (+1/0) lies so near the valence-band top that the charge +1 may not be stable."]}, "run_times": {"this_property": ["Our DFT code, r²SCAN single point, 2 runs (12 atoms): 16 s (30 k-points) and 35 s (120 k-points) on 4 vCPUs (AMD EPYC).", "Our DFT code, r²SCAN single point with band energies (12 atoms, 72 k-points, bands at 137 k-points): 18 s on 16 vCPUs (AMD EPYC).", "Our DFT code, r²SCAN single point with band energies (12 atoms, 72 k-points, bands at 28 k-points): 30 s on 4 vCPUs (AMD EPYC).", "Our DFT code, HSE06 single point with band energies (12 atoms, 48 k-points, bands at 1 k-point): 3.3 min on 16 vCPUs (AMD EPYC).", "Our DFT code, r²SCAN single point with band energies (12 atoms, 70 k-points, bands at 4 k-points): 19 s on 4 vCPUs (AMD EPYC).", "Our DFT code, r²SCAN DFPT Γ-point phonons, permittivity and Born charges with their ground state (12 atoms, 72 k-points, 270-point k-mesh for the density and further k-points of its own for the field's response): 11 s on one H100 GPU.", "pydefect, finite-size charge corrections, 28 runs: 2 s each on 4 vCPUs (AMD EPYC), summing to 56 s.", "Our DFT code, HSE06 single point of the perfect supercell for the step to the valence-band top (48 atoms, 1 k-point): 13 s on 16 vCPUs (Intel Xeon).", "Our DFT code, HSE06 single point with band edges for the step to the valence-band top (12 atoms, 63 k-points): 18 s on 16 vCPUs (Intel Xeon).", "Its runs, timed or not, include those on the perfect crystal, and the semilocal search for the defect's structures."]}}